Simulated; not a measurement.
{"formula": "Ca3Rh2Zn4", "space_group": "C2/m", "property": "Bader charges", "method": {"name": "r²SCAN, with Bader's analysis of the density", "program": "our DFT code", "known_error": "In our tests on over 100 crystals, our DFT code's and VASP's mean charges of an element differed by 0.01 e in the median, and by about 0.3 e at most, in perchlorates, where our DFT code's match a calculation with all the electrons."}, "notes": ["Sites are numbered by element in the order of the structure's list, and are given only where an element's atoms differ by 0.05 e or more.", "A Bader charge is not an oxidation state: in a salt it's usually smaller, and in an alloy it also counts how the atoms share the space.", "Our own script averages the atoms' charges, and gives any maximum of the density on a bond between two like atoms of a non-metal or metalloid to those atoms.", "Electrons between the atoms, as in an electride, count as an atom's unless the density has a maximum there."], "values": {"mean_charges_e": {"Ca": 1.36, "Rh": -1.21, "Zn": -0.41}, "charges_of_unlike_sites_e": {"Zn1": -0.24, "Zn2": -0.59}, "mean_basin_volumes_Å3": {"Ca": 14.2, "Rh": 26.4, "Zn": 21.9}}, "structure": {"cell": {"a": 10.19, "b": 4.511, "c": 8.372, "beta": 107.97}, "sites": [["Ca", "2a", 0, 0, 0], ["Ca", "4i", 0.365, 0, 0.3116], ["Rh", "4i", 0.3251, 0, 0.6521], ["Zn", "4i", 0.0971, 0, 0.4107], ["Zn", "4i", 0.2833, 0, 0.9262]], "relaxed_in": "r²SCAN", "starting_structure": "a calculated one from the Alexandria database"}, "ground_state": {"method": "r²SCAN", "program": "our DFT code", "energy_above_hull_meV_per_atom": 70, "magnetic_order": "none"}, "run_times": {"this_property": ["Our DFT code, r²SCAN single point with Bader charges (9 atoms, 480 k-points): 14 s on 16 vCPUs (AMD EPYC)."]}}